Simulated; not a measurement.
{"series": "Responses to fields and strains: AlN with n Sc on cation sites, in a cell of 48 formula units, with the dopants in quasi-random arrangement 4, stress-free", "what_changes": "the number n", "about": "These values are gathered from the members' own records, and the series may have further members that aren't given here. A pair of members is compared in the methods that have both. The methods disagree on it if two put it in opposite orders, each by more than any stated margin, and it's otherwise too close to tell if one is within that margin. Signs are counted likewise. A percentage is null where the mean size is within the margin. Agreement between methods doesn't show that they're right.", "quantities": [{"quantity": "the wurtzite phase's static permittivity along c", "methods_and_checks": ["DFT, for one domain at 0 K, from structures that the learned potential PET-MAD proposed. Each functional has its own relaxations. Against measurements, the static permittivity of stress-free cells in r²SCAN+rVV10 had errors of −35 to +15% (9 values) in AlN and its alloys."], "members": [{"member": "n = 0 (Al48N48)", "r²SCAN+rVV10": 9.15, "r²SCAN": 9.17, "PBEsol": 9.79, "LDA": 9.53, "HSE06": 9.15}, {"member": "n = 8 (Al40Sc8N48)", "r²SCAN+rVV10": 10.88, "r²SCAN": 10.89, "PBEsol": 11.62, "LDA": 11.37, "HSE06": 10.81}, {"member": "n = 12 (Al36Sc12N48)", "r²SCAN+rVV10": 11.86, "r²SCAN": 11.86, "PBEsol": 12.66, "LDA": 12.44, "HSE06": 11.75}, {"member": "n = 16 (Al32Sc16N48)", "r²SCAN+rVV10": 12.92, "r²SCAN": 12.87, "PBEsol": 13.87, "LDA": 13.71, "HSE06": 12.76}, {"member": "n = 20 (Al28Sc20N48)", "r²SCAN+rVV10": 14.67, "r²SCAN": 14.48, "PBEsol": 16.15, "LDA": 16.53, "HSE06": 14.4}, {"member": "n = 24 (Al24Sc24N48)", "note": "Its own record lists a doubt. In PBEsol the wurtzite cell would deform if it were wholly free, so its permittivity is only that of a held cell.", "r²SCAN+rVV10": 17.64, "r²SCAN": 16.82, "HSE06": 17.15}]}, {"quantity": "the wurtzite phase's e33, in C/m²", "methods_and_checks": ["DFT, for one domain at 0 K, from structures that the learned potential PET-MAD proposed. Each functional has its own relaxations. Against measurements, the constants e of stress-free cells in r²SCAN+rVV10 had errors of −13 to +24% (14 values) in AlN and its alloys."], "members": [{"member": "n = 0 (Al48N48)", "r²SCAN+rVV10": 1.51, "r²SCAN": 1.46, "PBEsol": 1.59, "LDA": 1.64, "HSE06": 1.53}, {"member": "n = 8 (Al40Sc8N48)", "r²SCAN+rVV10": 2.01, "r²SCAN": 1.94, "PBEsol": 2.09, "LDA": 2.19, "HSE06": 2.03}, {"member": "n = 12 (Al36Sc12N48)", "r²SCAN+rVV10": 2.26, "r²SCAN": 2.17, "PBEsol": 2.35, "LDA": 2.48, "HSE06": 2.27}, {"member": "n = 16 (Al32Sc16N48)", "r²SCAN+rVV10": 2.55, "r²SCAN": 2.43, "PBEsol": 2.69, "LDA": 2.86, "HSE06": 2.55}, {"member": "n = 20 (Al28Sc20N48)", "r²SCAN+rVV10": 3.07, "r²SCAN": 2.91, "PBEsol": 3.39, "LDA": 3.72, "HSE06": 3.05}, {"member": "n = 24 (Al24Sc24N48)", "note": "Its own record lists a doubt. In PBEsol the wurtzite cell would deform if it were wholly free.", "r²SCAN+rVV10": 3.82, "r²SCAN": 3.54, "HSE06": 3.79}], "agreement": {"margin": 0.015, "all methods": {"on_each_member's_sign": {"agree": 6, "disagree": 0}, "on_each_pair's_order": {"agree": 15, "disagree": 0}}, "r²SCAN against r²SCAN+rVV10": {"on_each_member's_sign": {"agree": 6, "disagree": 0}, "on_each_pair's_order": {"agree": 15, "disagree": 0}, "mean_difference": -0.128, "mean_absolute_difference_as_percent_of_the_mean_size": 5.1, "mean_absolute_difference_in_changes_between_members_as_percent_of_their_mean_size": 9.7}, "HSE06 against r²SCAN+rVV10": {"on_each_member's_sign": {"agree": 6, "disagree": 0}, "on_each_pair's_order": {"agree": 15, "disagree": 0}, "mean_difference": 0.0, "mean_absolute_difference_as_percent_of_the_mean_size": 0.7, "mean_absolute_difference_in_changes_between_members_as_percent_of_their_mean_size": 2.5}, "PBEsol against r²SCAN+rVV10": {"on_each_member's_sign": {"agree": 5, "disagree": 0}, "on_each_pair's_order": {"agree": 10, "disagree": 0}, "mean_difference": 0.142, "mean_absolute_difference_as_percent_of_the_mean_size": 6.2, "mean_absolute_difference_in_changes_between_members_as_percent_of_their_mean_size": 14.8}, "LDA against r²SCAN+rVV10": {"on_each_member's_sign": {"agree": 5, "disagree": 0}, "on_each_pair's_order": {"agree": 10, "disagree": 0}, "mean_difference": 0.298, "mean_absolute_difference_as_percent_of_the_mean_size": 13.1, "mean_absolute_difference_in_changes_between_members_as_percent_of_their_mean_size": 32.0}}}, {"quantity": "the wurtzite phase's d33 with its plane clamped, in pm/V", "methods_and_checks": ["DFT, for one domain at 0 K, from structures that the learned potential PET-MAD proposed. Each functional has its own relaxations. Against measurements, the constants d of stress-free cells in r²SCAN+rVV10 had errors of −22 to +28% (9 values) in AlN and its alloys."], "members": [{"member": "n = 0 (Al48N48)", "r²SCAN+rVV10": 3.92, "r²SCAN": 3.81, "PBEsol": 4.48, "LDA": 4.43, "HSE06": 4.02}, {"member": "n = 8 (Al40Sc8N48)", "r²SCAN+rVV10": 7.24, "r²SCAN": 6.94, "PBEsol": 8.23, "LDA": 8.36, "HSE06": 7.36}, {"member": "n = 12 (Al36Sc12N48)", "r²SCAN+rVV10": 9.27, "r²SCAN": 8.81, "PBEsol": 10.66, "LDA": 10.99, "HSE06": 9.38}, {"member": "n = 16 (Al32Sc16N48)", "r²SCAN+rVV10": 12.35, "r²SCAN": 11.55, "PBEsol": 14.65, "LDA": 15.38, "HSE06": 12.42}, {"member": "n = 20 (Al28Sc20N48)", "note": "Its own record lists a doubt. The wurtzite phase's softest strain has a modulus of 66 GPa in r²SCAN+rVV10, 71 GPa in r²SCAN, 45 GPa in PBEsol, 40 GPa in LDA and 66 GPa in HSE06, so the constants d that involve it are uncertain.", "r²SCAN+rVV10": 18.88, "r²SCAN": 17.36, "PBEsol": 24.57, "LDA": 27.11, "HSE06": 18.87}, {"member": "n = 24 (Al24Sc24N48)", "note": "Its own record lists a doubt. In PBEsol the wurtzite cell would deform if it were wholly free.", "r²SCAN+rVV10": 29.33, "r²SCAN": 26.44, "HSE06": 29.82}], "agreement": {"margin": 0.05, "all methods": {"on_each_member's_sign": {"agree": 6, "disagree": 0}, "on_each_pair's_order": {"agree": 15, "disagree": 0}}, "r²SCAN against r²SCAN+rVV10": {"on_each_member's_sign": {"agree": 6, "disagree": 0}, "on_each_pair's_order": {"agree": 15, "disagree": 0}, "mean_difference": -1.01, "mean_absolute_difference_as_percent_of_the_mean_size": 7.5, "mean_absolute_difference_in_changes_between_members_as_percent_of_their_mean_size": 10.8}, "HSE06 against r²SCAN+rVV10": {"on_each_member's_sign": {"agree": 6, "disagree": 0}, "on_each_pair's_order": {"agree": 15, "disagree": 0}, "mean_difference": 0.147, "mean_absolute_difference_as_percent_of_the_mean_size": 1.1, "mean_absolute_difference_in_changes_between_members_as_percent_of_their_mean_size": 1.6}, "PBEsol against r²SCAN+rVV10": {"on_each_member's_sign": {"agree": 5, "disagree": 0}, "on_each_pair's_order": {"agree": 10, "disagree": 0}, "mean_difference": 2.19, "mean_absolute_difference_as_percent_of_the_mean_size": 21.2, "mean_absolute_difference_in_changes_between_members_as_percent_of_their_mean_size": 33.0}, "LDA against r²SCAN+rVV10": {"on_each_member's_sign": {"agree": 5, "disagree": 0}, "on_each_pair's_order": {"agree": 10, "disagree": 0}, "mean_difference": 2.92, "mean_absolute_difference_as_percent_of_the_mean_size": 28.3, "mean_absolute_difference_in_changes_between_members_as_percent_of_their_mean_size": 49.5}}}, {"quantity": "the wurtzite phase's thickness coupling kt², in %", "methods_and_checks": ["DFT, for one domain at 0 K, from structures that the learned potential PET-MAD proposed. Each functional has its own relaxations. Against measurements, the coupling of stress-free cells in r²SCAN+rVV10 had errors of −4 to +94% (7 values) in AlN and its alloys."], "members": [{"member": "n = 0 (Al48N48)", "r²SCAN+rVV10": 6.8, "r²SCAN": 6.4, "PBEsol": 7.6, "LDA": 7.9, "HSE06": 7.1}, {"member": "n = 8 (Al40Sc8N48)", "r²SCAN+rVV10": 13.1, "r²SCAN": 12.3, "PBEsol": 14.3, "LDA": 15.4, "HSE06": 13.5}, {"member": "n = 12 (Al36Sc12N48)", "r²SCAN+rVV10": 16.6, "r²SCAN": 15.4, "PBEsol": 18.3, "LDA": 19.8, "HSE06": 17.0}, {"member": "n = 16 (Al32Sc16N48)", "r²SCAN+rVV10": 21.6, "r²SCAN": 19.8, "PBEsol": 24.3, "LDA": 26.6, "HSE06": 21.9}, {"member": "n = 20 (Al28Sc20N48)", "r²SCAN+rVV10": 30.9, "r²SCAN": 28.3, "PBEsol": 36.8, "LDA": 40.8, "HSE06": 31.1}, {"member": "n = 24 (Al24Sc24N48)", "note": "Its own record lists a doubt. In PBEsol the wurtzite cell would deform if it were wholly free.", "r²SCAN+rVV10": 41.8, "r²SCAN": 38.6, "HSE06": 42.6}], "agreement": {"margin": 0.15, "all methods": {"on_each_member's_sign": {"agree": 6, "disagree": 0}, "on_each_pair's_order": {"agree": 15, "disagree": 0}}, "r²SCAN against r²SCAN+rVV10": {"on_each_member's_sign": {"agree": 6, "disagree": 0}, "on_each_pair's_order": {"agree": 15, "disagree": 0}, "mean_difference": -1.67, "mean_absolute_difference_as_percent_of_the_mean_size": 7.6, "mean_absolute_difference_in_changes_between_members_as_percent_of_their_mean_size": 8.6}, "HSE06 against r²SCAN+rVV10": {"on_each_member's_sign": {"agree": 6, "disagree": 0}, "on_each_pair's_order": {"agree": 15, "disagree": 0}, "mean_difference": 0.4, "mean_absolute_difference_as_percent_of_the_mean_size": 1.8, "mean_absolute_difference_in_changes_between_members_as_percent_of_their_mean_size": 1.5}, "PBEsol against r²SCAN+rVV10": {"on_each_member's_sign": {"agree": 5, "disagree": 0}, "on_each_pair's_order": {"agree": 10, "disagree": 0}, "mean_difference": 2.46, "mean_absolute_difference_as_percent_of_the_mean_size": 13.8, "mean_absolute_difference_in_changes_between_members_as_percent_of_their_mean_size": 20.6}, "LDA against r²SCAN+rVV10": {"on_each_member's_sign": {"agree": 5, "disagree": 0}, "on_each_pair's_order": {"agree": 10, "disagree": 0}, "mean_difference": 4.3, "mean_absolute_difference_as_percent_of_the_mean_size": 24.2, "mean_absolute_difference_in_changes_between_members_as_percent_of_their_mean_size": 35.8}}}, {"quantity": "the wurtzite phase's C33, in GPa", "methods_and_checks": ["DFT, for one domain at 0 K, from structures that the learned potential PET-MAD proposed. Each functional has its own relaxations. Against measurements, the stiffness of stress-free cells in r²SCAN+rVV10 had errors of −16 to +14% (19 values) in AlN and its alloys."], "members": [{"member": "n = 0 (Al48N48)", "r²SCAN+rVV10": 384.0, "r²SCAN": 384.0, "PBEsol": 354.0, "LDA": 371.0, "HSE06": 381.0}, {"member": "n = 8 (Al40Sc8N48)", "r²SCAN+rVV10": 278.0, "r²SCAN": 280.0, "PBEsol": 254.0, "LDA": 262.0, "HSE06": 276.0}, {"member": "n = 12 (Al36Sc12N48)", "r²SCAN+rVV10": 243.0, "r²SCAN": 246.0, "PBEsol": 221.0, "LDA": 226.0, "HSE06": 242.0}, {"member": "n = 16 (Al32Sc16N48)", "r²SCAN+rVV10": 206.0, "r²SCAN": 211.0, "PBEsol": 184.0, "LDA": 186.0, "HSE06": 205.0}, {"member": "n = 20 (Al28Sc20N48)", "r²SCAN+rVV10": 163.0, "r²SCAN": 168.0, "PBEsol": 138.0, "LDA": 137.0, "HSE06": 162.0}, {"member": "n = 24 (Al24Sc24N48)", "note": "Its own record lists a doubt. In PBEsol the wurtzite cell would deform if it were wholly free.", "r²SCAN+rVV10": 130.0, "r²SCAN": 134.0, "HSE06": 127.0}], "agreement": {"margin": 1.5, "all methods": {"on_each_member's_sign": {"agree": 6, "disagree": 0}, "on_each_pair's_order": {"agree": 15, "disagree": 0}}, "r²SCAN against r²SCAN+rVV10": {"on_each_member's_sign": {"agree": 6, "disagree": 0}, "on_each_pair's_order": {"agree": 15, "disagree": 0}, "mean_difference": 3.17, "mean_absolute_difference_as_percent_of_the_mean_size": 1.4, "mean_absolute_difference_in_changes_between_members_as_percent_of_their_mean_size": 2.1}, "HSE06 against r²SCAN+rVV10": {"on_each_member's_sign": {"agree": 6, "disagree": 0}, "on_each_pair's_order": {"agree": 15, "disagree": 0}, "mean_difference": -1.83, "mean_absolute_difference_as_percent_of_the_mean_size": 0.8, "mean_absolute_difference_in_changes_between_members_as_percent_of_their_mean_size": 1.0}, "PBEsol against r²SCAN+rVV10": {"on_each_member's_sign": {"agree": 5, "disagree": 0}, "on_each_pair's_order": {"agree": 10, "disagree": 0}, "mean_difference": -24.6, "mean_absolute_difference_as_percent_of_the_mean_size": 9.7, "mean_absolute_difference_in_changes_between_members_as_percent_of_their_mean_size": 3.7}, "LDA against r²SCAN+rVV10": {"on_each_member's_sign": {"agree": 5, "disagree": 0}, "on_each_pair's_order": {"agree": 10, "disagree": 0}, "mean_difference": -18.4, "mean_absolute_difference_as_percent_of_the_mean_size": 7.2, "mean_absolute_difference_in_changes_between_members_as_percent_of_their_mean_size": 5.8}}}]}